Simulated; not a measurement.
{"formula": "USc2NbC4", "space_group": "P2/m", "property": "Bader charges", "method": {"name": "r²SCAN, with Bader's analysis of the density", "program": "our DFT code", "known_error": "In our tests on over 100 crystals, our DFT code's and VASP's mean charges of an element differed by 0.01 e in the median, and by about 0.3 e at most, in perchlorates, where our DFT code's match a calculation with all the electrons."}, "notes": ["A Bader charge is not an oxidation state: in a salt it's usually smaller, and in an alloy it also counts how the atoms share the space.", "Our own script averages the atoms' charges, and gives any maximum of the density on a bond between two like atoms of a non-metal or metalloid to those atoms.", "Electrons between the atoms, as in an electride, count as an atom's unless the density has a maximum there.", "The values leave out spin–orbit coupling.", "The remaining notes are on the crystal's structure and ground state.", "In our tests against measurement, r²SCAN bound uranium's carbides too weakly, by 0.05 to 0.3 eV per atom, and most where they have least carbon.", "DFT can miss strong correlation in the 5f bands of uranium, so the real states at the Fermi level may be quite different."], "values": {"mean_charges_e": {"U": 1.98, "Sc": 1.75, "Nb": 1.89, "C": -1.84}, "mean_basin_volumes_Å3": {"U": 15.7, "Sc": 9.5, "Nb": 11.6, "C": 14.3}}, "structure": {"cell": {"a": 5.69, "b": 3.327, "c": 5.794, "beta": 109.22}, "sites": [["U", "1a", 0, 0, 0], ["Sc", "1e", 0.5, 0.5, 0], ["Sc", "1g", 0.5, 0, 0.5], ["Nb", "1f", 0, 0.5, 0.5], ["C", "2m", 0.2331, 0, 0.7432], ["C", "2n", 0.2342, 0.5, 0.2548]], "relaxed_in": "r²SCAN", "starting_structure": "a calculated one from the Alexandria database"}, "ground_state": {"method": "r²SCAN", "program": "our DFT code", "energy_above_hull_meV_per_atom": 7, "magnetic_order": "none"}, "run_times": {"this_property": ["Our DFT code, r²SCAN single point with Bader charges (8 atoms, 864 k-points): 23 s on 16 vCPUs (Intel Xeon)."]}}